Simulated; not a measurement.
{"formula": "GdYbS3", "space_group": "Cmcm", "property": "relaxed structure and formation energy", "method": {"name": "r²SCAN", "program": "our DFT code", "known_error": "On compounds other than oxides and halides in our tests, it missed measured formation enthalpies by 0.06 eV per atom and volumes by 1.6% on average. Its competing phases and elements may have used any of our builds. Put on one zero, their energies agreed within 0.13 meV per atom in nine of ten, but about one magnetic run in fifty ended in another state."}, "notes": ["A learned potential took the relaxation's first steps, and DFT finished it. No distortion of lower symmetry was looked for, except any that an order of spins or orbitals brings, so the crystal may be unstable against one.", "The values with spin–orbit coupling rest on a further run, with no atom moved and the spins started along c. All the others leave it out. In our tests on six compounds, our DFT code and VASP differed by 0.01 eV per atom on average in the coupling's effect on the formation energy.", "The hull is built from a list of measured and predicted phases of these elements, in the same method. Most of those were relaxed by a learned potential and then loosely by DFT, which in a few left the potential's cell as it was.", "A label such as S1 counts that element's sites, in the structure's order.", "r²SCAN binds trivalent Yb too weakly, by about 0.6 eV for each Yb atom beyond its usual error, and divalent YbCl₂ by 0.4, in our tests against measurement. It also puts Yb's filled 4f levels too high, which narrows the gap of a compound of divalent Yb or closes it.", "Its gap is called direct or indirect in the zone of the magnetic cell, which is twice as large as the crystal's primitive cell and folds its bands.", "Beside the open 4f shell of trivalent Ce, Eu or Yb, the gap in r²SCAN usually opens at the 4f levels, and was 4 to 8 times too narrow in our tests on five oxides.", "r²SCAN can choose the wrong magnetic order, or give one to a crystal that really has none."], "caution": "Some of these results are doubtful; see the notes after them.", "structure": {"cell": {"a": 3.824, "b": 12.53, "c": 9.428}, "sites": [["Gd", "4c", 0, 0.2514, 0.25], ["Yb", "4a", 0, 0, 0], ["S", "4c", 0, 0.9072, 0.25], ["S", "8f", 0, 0.3554, 0.5695]], "relaxed_in": "r²SCAN", "before_relaxation": {"source": "a guess, made by putting other elements into another crystal's structure, and relaxing or resizing it with learned potentials", "space_group": "Cmcm", "cell": {"a": 3.799, "b": 12.502, "c": 9.44}, "sites": [["Gd", "4c", 0, 0.2507, 0.25], ["Yb", "4a", 0, 0, 0], ["S", "4c", 0, 0.9074, 0.25], ["S", "8f", 0, 0.356, 0.569]]}}, "values": {"formation_energy_eV_per_atom": -2.193, "energy_above_hull_meV_per_atom": 54, "cohesive_energy_eV_per_atom": 5.17, "band_gap_eV": 0.08, "gap_is_direct": false, "least_direct_gap_eV": 0.18, "density_g_per_cm3": 6.27, "volume_Å3_per_atom": 22.59, "magnetic_order": "antiferromagnetic", "kind_of_order_is_decided_in_this_method": false, "net_moment_μB_per_formula_unit": 0.0, "formation_energy_with_spin_orbit_eV_per_atom": -2.212, "band_gap_with_spin_orbit_eV": 0.06, "dimensions_of_bonding": 3, "is_polar": false, "nearest_neighbours_Å": {"Yb–S": 2.63, "Gd–S": 2.73}, "neighbours": {"Gd": "8 S (2 at 2.73, 4 at 2.89 and 2 at 3.28 Å)", "Yb": "6 S (2 at 2.63 and 4 at 2.71 Å) [YbS₆ octahedron, angles 85 to 95°]", "S1": "2 Yb at 2.63 Å and 2 Gd at 2.73 Å", "S2": "2 Yb at 2.71 Å and 3 Gd (2 at 2.89 and 1 at 3.28 Å)"}, "shortest_distances_of_other_pairs_Å": {"Gd–Gd": 3.82, "Yb–Yb": 3.82, "Gd–Yb": 3.93}, "lowest_mixture_of_other_formulas": [{"formula": "Gd2Yb3S7", "space_group": "C2/m", "share_of_atoms": 0.8, "formation_energy_eV_per_atom": -2.312, "structure_is_by_analogy": true}, {"formula": "Gd10S19", "space_group": "P4_2/n", "share_of_atoms": 0.193, "formation_energy_eV_per_atom": -2.051, "structure_is_from": "the Materials Project"}, {"formula": "S", "share_of_atoms": 0.007}], "energy_above_that_mixture_meV_per_atom": 54}, "notes_on_the_results": {"notes": ["Through its 8 S, Gd shares faces with 2 Gd, edges with 4 Gd and 6 Yb, and corners with 4 Yb. Through its 6 S, Yb shares edges with 6 Gd and 2 Yb, and corners with 4 Gd and 2 Yb (Yb–S–Yb 128°).", "The formation energy is relative to ferromagnetic hcp Gd, fcc Yb and orthorhombic S₈.", "Learned potentials relaxed some other structures of this formula and put them higher, and DFT didn't calculate them, so one may still be lower. The nearest is in space group Pnma, and is estimated to lie about 25 meV per atom higher.", "The relaxed crystal is itself among the listed phases, one built by analogy with a form of NdYbS₃.", "The magnetic order is undecided, since the lowest states are too close to rank with confidence.", "Spin–orbit coupling changes the gap by at most a third, and on average narrows the direct gaps by under a third of the least one, so the bands are taken not to be inverted by it."]}, "run_times": {"relaxation_and_ground_state": ["The learned potential PET-OMat, first guess at the structure, which DFT may not use (10 atoms): 10 s on 4 vCPUs (Intel Xeon).", "Our DFT code, r²SCAN single point (10 atoms, 40 k-points, spin-polarised): 11 s on 4 vCPUs (AMD EPYC).", "Our DFT code, r²SCAN single point, 15 runs (spin-polarised): from 10 s (10 atoms, 240 k-points, light settings) to 2.1 min (20 atoms, 240 k-points) on 16 vCPUs, summing to 6.8 min.", "Our DFT code, r²SCAN relaxation (10 atoms, 160 k-points, spin-polarised, 6 steps): 24 s on 16 vCPUs (Intel Xeon).", "Our DFT code, r²SCAN single point with band energies, 3 runs (20 atoms, spin-polarised): from 43 s (60 k-points, bands at 15 k-points) to 4.5 min (240 k-points, bands at 168 k-points) on 16 vCPUs (Intel Xeon), summing to 6.9 min.", "Our DFT code, r²SCAN+SOC single point with band energies, 2 runs (20 atoms, 60 k-points): 64 s (bands at 15 k-points) and 2.3 min (with a search for the band edges over many further k-points) on 16 vCPUs.", "Together these used 4.7 vCPU-hours."]}}